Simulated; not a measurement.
{"film": "amorphous In–Sc oxide (In:Sc = 5:1)", "defect": "one added H", "series": "Added H atoms in amorphous In–Sc oxide (In:Sc = 5:1), from site to site", "method": "Plane-wave PAW DFT in our DFT code, at the one k-point (¼, ¼, ¼) and at the film's own fixed lattice. r²SCAN found the structures, with the middle of a smooth cutoff at 330 eV in the searches and then at 540 eV. HSE06, DD-PBE0 and HISS are single points at those structures, at 510 eV. DD-PBE0 has 1/ε∞ = 0.246 of exact exchange, by the film's calculated ε∞, and HISS is a double range-separated hybrid. An even number of electrons was relaxed without spin, and then tested for a lower magnetic state in r²SCAN, but in the hybrids only at saddles with a narrow gap. \"HSE06, relaxed\" is no single point, but has each structure converged again in HSE06. At each charge DFT relaxed starting structures about the site, and for a full shell that stayed there a learned potential proposed more. The lowest form at the site was taken, which needn't be the lowest in the cell. Where hops were searched, it then settled, step by step, into any lower minimum that it reaches with its electrons kept, either over less than 0.2 eV or, if that minimum is no hop away, by a way no higher than its lowest hop. Values are for the settled form unless they say otherwise. H was searched throughout one sphere, of radius 3.5 Å about an O, so its forms lie at different places. At +1 it's a hydroxyl. At −1 it was searched as H⁻ on metal, and separately as a hydroxyl beside two electrons that metals trap within 4.2 Å of the H, and a level takes the lower of those in each method unless it says otherwise. That second search mostly began by drawing two metals together as the O between them made way, or by making room for a lone pair on any Sn, Sb or Ge. It had no learned potential, hops or settling, so how fast its form arises is unknown, and charge 0 wasn't started from it. A hop moves an O or H by over 1.5 Å to another site, or changes what an H is bonded to. It keeps any trapped electrons at every minimum and saddle on its way, and in r²SCAN has a barrier back of at least 0.15 eV. Its barrier is r²SCAN's highest saddle over the start, with no zero-point energy or correction for images. Where it has several, those within 0.1 eV of that one were tested too, and some lower ones, as where its prefactor is large. Its rate adds the waiting time over any of them that lengthens the wait by a quarter or more in some method. An untested one may still be the slowest. A rate is along that one way, and counts no time in any minimum but the start. A hop's end may fall further. A single hop may be undone, so these aren't the activation energies of diffusion. Climbing-image nudged elastic bands (NEBs) ran towards the likeliest neighbouring minima. A saddle was sought at each hump, and any that converged was relaxed down both sides, until saddles, or NEBs with no hump, joined the two ends, or a few rounds had run. The lowest hops found are given, with each sort of end in turn. Rates are from harmonic transition-state theory with quantum modes and no thermal expansion, times Skodje and Truhlar's tunnelling factor for a parabolic barrier. A prefactor is one saddle's rate divided by exp(−barrier/kT), so it includes the zero-point energy, which the barrier leaves out. Every method's rate has r²SCAN's prefactor, in which any other mode within 15 cm⁻¹ of zero counts as 15. The modes are the whole cell's, at the lower cutoff. Structures and charges are r²SCAN's. A metal counts as bonded to O and to H within 2.65 and 2.45 Å for In and 2.7 and 2.5 Å for Sc. A bond to O is broken or made if it passes that by 0.15 Å on both sides. Coordinates are in Å from the O, the vacant site, the H or the middle of two H.", "film's_making": "The film is modelled by 6 cubic and periodic cells of 150 atoms, with no surface and no hydrogen of their own. They're fully oxidised (In at +3, Sc at +3), so no cation dopes them, and they have no carriers. A learned potential cooled each from a melt, at 30 K/ps from 1,900 to 700 K, at no pressure. Its cations began mixed at random, and cells so small can't show whether they would separate. 2 more of this film's cells were dropped for beginning to crystallise. r²SCAN relaxed the cells to zero pressure, though a cube keeps a shear stress, mostly of 1 to 2 GPa, and aged them: it put a vacancy (neutral, and +2) or a proton at each O, or a hydride beside each metal atom, relaxed, undid that and relaxed again, and kept forms that were over 0.04 eV lower with no O–O or metal–metal bond. A wider search can still find lower ones. A sputtered or ALD film isn't made so, and its structure may differ.", "known_errors": "A random sample of defects was repeated, across some tens of amorphous oxides of In or Sn with various other cations. At the same structures, 55 r²SCAN barriers differed in VASP by 0.04 eV (root mean square; 5% of their mean). Against the RPA at the same structures, 227 barriers differed by 14% of their mean in r²SCAN, 8% in HSE06, 7% in DD-PBE0 and 18% in HISS (root mean squares). On average r²SCAN's were 7% lower, and HISS's 7% higher. The following tests are of the same methods in amorphous In–Ga–Zn oxides, and not in this film. At 34 sites r²SCAN's search was repeated with twice the effort and another seed. Of their 50 lowest barriers, 37 stayed within 0.05 eV. The rest moved by a median of 24%, and three several-fold, mostly as the defect began in another form. At the full cutoff and with opposite finite differences, 12 hops' r²SCAN prefactors moved by 0.08 of a decade (root mean square; 20%), but the harmonic approximation itself wasn't tested. Converged again in cells eight times as large, in r²SCAN at the lower cutoff, 61 barriers moved by 0.10 eV (root mean square; 12% of their mean), and most where the defect rearranges the film widely. Nine more had saddles whose filled level lay over r²SCAN's conduction edge or within 0.3 eV of it, and at least four of those ionised. Even with their electrons kept at the defect, the nine fell by 25% on average (17% in HSE06 at those structures), and two by over 75%. ", "lab_check": "Nothing that this method gives for defects in this film has been checked against measurements. Against six measured amorphous oxides with Sn or Mg, HSE06's gaps were on average 31% too narrow, and HISS's and DD-PBE0's 12 and 15% off (root mean squares). What follows is of the same method in oxides of In, Ga and Zn alone. We found no measurement of single hops in a film, or of H⁻'s, so only H⁺'s long-range diffusion was tested. For H⁺ in crystalline In₂O₃, HSE06's diffusivity at 450 °C was 6 times the measured one, within our bar of 30 times, but its activation energy was 44% (0.21 eV) too high, which misses our bar of 25%. In amorphous InGaZnO₄, HSE06's diffusivity (a geometric mean of eight cells) was off from four measured ones by a factor of 12 (from the logarithms' root mean square), within the bar of 30, being about 12 times too low at 100 °C and 19 times too high at 400. Its activation energy was 54% (0.44 eV) over the slope through those four, which misses the bar of 25%, and the other methods' were 46 to 68% over. The search was widened after the first comparison, in which HSE06 had a factor of 14 and 61%. The four are from one study, by way of a later paper's figure, of films rich in H whose ratio we took to be 1:1:1, and don't lie on one line: deuterium's slope up to 200 °C is 0.89 eV, and H's from 300 °C is 1.29. In crystalline ZnO, where we set no bar as measured slopes disagree, HSE06's diffusivity at 300 °C was about 85 times two measured ones, which traps may lower. Models of films' anneals and transistors' drift that were built on like calculations have missed their tests against measurements.", "cell": {"atoms": "In50 Sc10 O90", "side_Å": 12.56, "film's_density_g/cm³": 6.45}, "site": "cell 5, site 134, an O that was chosen at random, apart from its cell's others", "charges": [{"charge": "+1", "start": {"hydrogen_is": "a hydroxyl", "hydrogen": [{"nearest_O_Å": 0.981, "next_O_Å": 2.0, "between_those_O_Å": 2.97, "nearest_O's_metals": "In at 2.14 Å (6 O), Sc at 2.20 Å (6 O), In at 2.42 Å (6 O)", "Bader_charge_e": 0.59}]}, "search": "17 relaxations at neighbouring places, 25 NEBs and 34 saddles", "hops": [{"hop": "the proton moves to another O", "saddles_on_the_way": 2, "at_the_highest": "H turns on its O", "H_moves_Å": [3.66], "film's_change": {"furthest_move": "O by 0.32 Å"}, "saddle": {"its_unstable_mode_moves_most": "H", "hydrogen": [{"nearest_O_Å": 0.97, "next_O_Å": 2.0, "between_those_O_Å": 2.71, "nearest_O's_metals": "In at 2.10 Å (6 O), Sc at 2.20 Å (6 O), In at 2.64 Å (6 O)", "Bader_charge_e": 0.54}], "atoms_within_3.5_Å_of_the_moving_H_xyz": "H 0.00 0.00 0.00; O 0.28 0.85 0.38; O 0.91 -1.05 -1.44; Sc 0.67 1.03 -1.77; In -0.73 0.43 2.18; In -0.32 -2.40 -0.39; O -0.59 -1.83 1.70; O -1.61 0.67 -2.01; O -2.36 -1.91 -0.47; O -2.77 0.37 1.43; O 2.63 1.02 -1.38; Sc 3.09 -0.60 -0.17; O 2.37 -2.00 1.08; O 0.11 2.98 -1.57", "imaginary_wavenumber_cm⁻¹": 453}, "end": {"hydrogen_is": "a hydroxyl", "hydrogen": [{"nearest_O_Å": 0.973, "next_O_Å": 2.33, "between_those_O_Å": 2.91, "nearest_O's_metals": "In at 2.16 Å (6 O), Sc at 2.26 Å (5 O), In at 2.44 Å (6 O), Sc at 2.50 Å (6 O)", "Bader_charge_e": 0.6}]}, "end_over_the_start_eV": {"r²SCAN": 0.18, "HSE06": 0.17, "DD-PBE0": 0.17, "HISS": 0.15, "HSE06, relaxed": 0.17}, "barrier_eV": {"r²SCAN": 0.69, "HSE06": 0.69, "DD-PBE0": 0.69, "HISS": 0.7, "HSE06, relaxed": 0.68}, "barrier's_range_across_methods": {"eV": 0.03, "percent_of_their_mean": 4}, "zero-point_change_eV": -0.02, "rates": {"100 °C": {"prefactor_THz": 16.0, "log10_of_the_rate_per_second": {"r²SCAN": 3.9, "HSE06": 3.9, "DD-PBE0": 3.9, "HISS": 3.7, "HSE06, relaxed": 4.1}, "range_in_decades": 0.4, "H's_rate_over_D's": 1.5}, "250 °C": {"prefactor_THz": 15.0, "log10_of_the_rate_per_second": {"r²SCAN": 6.6, "HSE06": 6.6, "DD-PBE0": 6.5, "HISS": 6.4, "HSE06, relaxed": 6.7}, "range_in_decades": 0.3, "H's_rate_over_D's": 1.4}, "400 °C": {"prefactor_THz": 16.0, "log10_of_the_rate_per_second": {"r²SCAN": 8.1, "HSE06": 8.0, "DD-PBE0": 8.0, "HISS": 7.9, "HSE06, relaxed": 8.1}, "range_in_decades": 0.2, "H's_rate_over_D's": 1.4}}}, {"hop": "the proton moves to another O", "saddles_on_the_way": 1, "H_moves_Å": [1.8], "film's_change": {"furthest_move": "Sc by 0.31 Å"}, "saddle": {"its_unstable_mode_moves_most": "H", "hydrogen": [{"nearest_O_Å": 1.215, "next_O_Å": 1.26, "between_those_O_Å": 2.4, "nearest_O's_metals": "In at 2.11 Å (5 O), Sc at 2.14 Å (6 O), Sc at 2.19 Å (6 O)", "Bader_charge_e": 0.59}], "atoms_within_3.5_Å_of_the_moving_H_xyz": "H 0.00 0.00 0.00; O 0.77 -0.15 -0.92; O -1.15 -0.10 0.52; Sc -1.31 -0.38 -1.58; Sc 1.44 -1.98 -0.03; O 1.87 -0.45 1.71; O 0.44 2.52 0.61; In -1.69 2.09 0.64; O -1.64 1.66 -1.54; O -0.71 -2.37 -1.35; Sc 1.91 1.54 1.54; In 2.03 1.16 -1.99; In -2.29 -0.86 2.15; O 3.20 1.28 -0.24", "imaginary_wavenumber_cm⁻¹": 1188}, "end": {"hydrogen_is": "a hydroxyl", "hydrogen": [{"nearest_O_Å": 0.977, "next_O_Å": 2.08, "between_those_O_Å": 2.99, "nearest_O's_metals": "In at 2.13 Å (5 O), Sc at 2.23 Å (6 O), Sc at 2.26 Å (6 O)", "Bader_charge_e": 0.58}]}, "end_over_the_start_eV": {"r²SCAN": 0.26, "HSE06": 0.26, "DD-PBE0": 0.26, "HISS": 0.26, "HSE06, relaxed": 0.26}, "barrier_eV": {"r²SCAN": 0.75, "HSE06": 0.79, "DD-PBE0": 0.8, "HISS": 0.88, "HSE06, relaxed": 0.79}, "barrier's_range_across_methods": {"eV": 0.13, "percent_of_their_mean": 16}, "zero-point_change_eV": -0.13, "rates": {"100 °C": {"prefactor_THz": 530.0, "log10_of_the_rate_per_second": {"r²SCAN": 4.6, "HSE06": 4.0, "DD-PBE0": 3.9, "HISS": 2.8, "HSE06, relaxed": 4.1}, "range_in_decades": 1.8, "H's_rate_over_D's": 6.5}, "250 °C": {"prefactor_THz": 110.0, "log10_of_the_rate_per_second": {"r²SCAN": 6.8, "HSE06": 6.4, "DD-PBE0": 6.4, "HISS": 5.5, "HSE06, relaxed": 6.4}, "range_in_decades": 1.3, "H's_rate_over_D's": 3.4}, "400 °C": {"prefactor_THz": 53.0, "log10_of_the_rate_per_second": {"r²SCAN": 8.1, "HSE06": 7.8, "DD-PBE0": 7.8, "HISS": 7.1, "HSE06, relaxed": 7.8}, "range_in_decades": 1.0, "H's_rate_over_D's": 2.6}}}, {"hop": "the proton moves to another O", "saddles_on_the_way": 2, "H_moves_Å": [3.65], "film's_change": {"furthest_move": "O by 0.60 Å", "move_over_0.5_Å": "1 O", "bonds_broken": "1 In–O"}, "saddle": {"its_unstable_mode_moves_most": "H", "hydrogen": [{"nearest_O_Å": 1.209, "next_O_Å": 1.28, "between_those_O_Å": 2.41, "nearest_O's_metals": "Sc at 2.06 Å (6 O), In at 2.14 Å (5 O), In at 2.34 Å (6 O)", "Bader_charge_e": 0.61}], "atoms_within_3.5_Å_of_the_moving_H_xyz": "H 0.00 0.00 0.00; O -1.01 -0.23 0.62; O 1.25 0.26 -0.03; In 0.93 -0.40 1.91; O -0.19 -0.14 -2.37; O -0.72 2.52 -0.28; Sc -2.27 1.40 0.45; Sc 2.04 0.15 -1.93; In 1.41 2.57 0.22; O -0.85 -2.73 -0.76; In -2.31 -1.91 0.38; O 1.11 1.83 2.28; In -0.87 1.84 -2.38; O 0.90 -2.63 1.44; O 1.55 2.17 -1.95; In 1.22 -3.14 -0.64", "imaginary_wavenumber_cm⁻¹": 1182}, "end": {"hydrogen_is": "a hydroxyl", "hydrogen": [{"nearest_O_Å": 0.99, "next_O_Å": 1.94, "between_those_O_Å": 2.89, "nearest_O's_metals": "Sc at 2.13 Å (6 O), In at 2.20 Å (5 O), In at 2.32 Å (6 O)", "Bader_charge_e": 0.61}]}, "end_over_the_start_eV": {"r²SCAN": 0.27, "HSE06": 0.25, "DD-PBE0": 0.25, "HISS": 0.26, "HSE06, relaxed": 0.25}, "barrier_eV": {"r²SCAN": 0.81, "HSE06": 0.83, "DD-PBE0": 0.84, "HISS": 0.93, "HSE06, relaxed": 0.83}, "barrier's_range_across_methods": {"eV": 0.12, "percent_of_their_mean": 14}, "zero-point_change_eV": -0.12, "other_saddles_that_slow_it": [{"over_r²SCAN's_highest_eV": {"r²SCAN": -0.13, "HSE06": -0.14, "DD-PBE0": -0.15, "HISS": -0.22}, "imaginary_wavenumber_cm⁻¹": 453, "zero-point_change_eV": -0.02, "prefactor_THz": {"100 °C": 16.0, "250 °C": 15.0, "400 °C": 16.0}}], "rates": {"100 °C": {"prefactor_THz": 310.0, "log10_of_the_rate_per_second": {"r²SCAN": 3.4, "HSE06": 3.2, "DD-PBE0": 3.1, "HISS": 1.9, "HSE06, relaxed": 3.1}, "range_in_decades": 1.5, "H's_rate_over_D's": 5.1}, "250 °C": {"prefactor_THz": 68.0, "log10_of_the_rate_per_second": {"r²SCAN": 5.9, "HSE06": 5.7, "DD-PBE0": 5.7, "HISS": 4.8, "HSE06, relaxed": 5.7}, "range_in_decades": 1.0, "H's_rate_over_D's": 3.0}, "400 °C": {"prefactor_THz": 33.0, "log10_of_the_rate_per_second": {"r²SCAN": 7.3, "HSE06": 7.2, "DD-PBE0": 7.2, "HISS": 6.5, "HSE06, relaxed": 7.2}, "range_in_decades": 0.8, "H's_rate_over_D's": 2.3}}, "notes": ["Its rates, and H's over D's (in r²SCAN), count the other saddle given too, while the barrier and the prefactor beside them are those of r²SCAN's highest alone. A height over it is from single points at both saddles, as the search left them, with spin tested only at a narrow gap. Relaxed HSE06 takes HSE06's."]}]}, {"charge": "−1", "start": {"hydrogen_is": "H on metal", "hydrogen": [{"nearest_O_Å": 2.425, "its_metals": "In at 1.93 Å (5 O), In at 2.00 Å (5 O)", "Bader_charge_e": -0.5}]}, "search": "22 relaxations at neighbouring places, 12 NEBs and 19 saddles", "ionising": "It can give electrons to the conduction band, as it becomes a hydroxyl. In r²SCAN the lowest such way found has its top 0.94 eV over the start. That is only an upper bound, and has no rate, since the band lies well over its true edge at this k-point.", "hops": [{"hop": "H moves among the metals", "saddles_on_the_way": 2, "H_moves_Å": [3.7], "film's_change": {"furthest_move": "O by 1.02 Å", "move_over_0.5_Å": "1 O", "bonds_broken": "1 In–O"}, "saddle": {"its_unstable_mode_moves_most": "H", "hydrogen": [{"nearest_O_Å": 2.119, "its_metals": "In at 1.71 Å (4 O), Sc at 2.19 Å (5 O), In at 2.40 Å (5 O)", "Bader_charge_e": -0.42}], "atoms_within_3.5_Å_of_the_moving_H_xyz": "H 0.00 0.00 0.00; In -1.12 1.29 0.14; O 1.30 -1.67 0.05; Sc -0.23 -1.28 1.77; O 0.61 0.48 -2.21; In 0.16 -1.65 -1.74; O -1.93 -0.27 1.45; In 2.53 -0.03 0.45; O 1.81 1.89 0.53; O 1.36 -0.16 2.47; O -0.33 2.99 -0.94; In 1.66 2.29 -1.51; O -1.08 -3.02 -0.81", "imaginary_wavenumber_cm⁻¹": 146}, "end": {"hydrogen_is": "H on metal", "hydrogen": [{"nearest_O_Å": 2.19, "its_metals": "In at 1.76 Å (5 O), Sc at 2.21 Å (5 O), In at 2.35 Å (5 O)", "Bader_charge_e": -0.49}]}, "end_over_the_start_eV": {"r²SCAN": 0.53, "HSE06": 0.4, "DD-PBE0": 0.4, "HISS": 0.28, "HSE06, relaxed": 0.41}, "barrier_eV": {"r²SCAN": 0.79, "HSE06": 0.63, "DD-PBE0": 0.64, "HISS": 0.49, "HSE06, relaxed": 0.63}, "barrier's_range_across_methods": {"eV": 0.3, "percent_of_their_mean": 47}, "zero-point_change_eV": 0.05, "rates": {"100 °C": {"prefactor_THz": 5.2, "log10_of_the_rate_per_second": {"r²SCAN": 2.0, "HSE06": 4.2, "DD-PBE0": 4.1, "HISS": 6.0, "HSE06, relaxed": 4.2}, "range_in_decades": 4.0, "H's_rate_over_D's": 0.9}, "250 °C": {"prefactor_THz": 8.2, "log10_of_the_rate_per_second": {"r²SCAN": 5.3, "HSE06": 6.8, "DD-PBE0": 6.8, "HISS": 8.2, "HSE06, relaxed": 6.8}, "range_in_decades": 2.9, "H's_rate_over_D's": 1.0}, "400 °C": {"prefactor_THz": 10.0, "log10_of_the_rate_per_second": {"r²SCAN": 7.1, "HSE06": 8.3, "DD-PBE0": 8.2, "HISS": 9.3, "HSE06, relaxed": 8.3}, "range_in_decades": 2.2, "H's_rate_over_D's": 1.0}}}, {"hop": "H moves among the metals", "saddles_on_the_way": 1, "H_moves_Å": [4.38], "film's_change": {"furthest_move": "In by 0.45 Å"}, "saddle": {"its_unstable_mode_moves_most": "H", "hydrogen": [{"nearest_O_Å": 1.872, "its_metals": "In at 1.71 Å (4 O)", "Bader_charge_e": -0.31}], "atoms_within_3.5_Å_of_the_moving_H_xyz": "H 0.00 0.00 0.00; In -1.40 -0.59 0.78; O 1.11 1.16 -0.97; O -0.49 0.87 2.13; O -1.29 -1.52 -1.27; In -0.57 0.40 -2.39; In 0.32 2.37 0.75; In 2.36 -0.56 -1.13; O 2.57 -0.51 1.22; O 1.83 -2.52 -0.63; O -2.59 0.71 -1.87; O 0.93 -1.04 -2.96; O -1.38 -2.27 1.98; In 1.47 0.34 2.95; In 0.11 -3.06 -1.59", "imaginary_wavenumber_cm⁻¹": 449}, "end": {"hydrogen_is": "H on metal", "hydrogen": [{"nearest_O_Å": 2.515, "its_metals": "In at 1.94 Å (6 O), In at 2.27 Å (6 O), In at 2.31 Å (5 O)", "Bader_charge_e": -0.47}]}, "end_over_the_start_eV": {"r²SCAN": -0.2, "HSE06": -0.25, "DD-PBE0": -0.25, "HISS": -0.32}, "barrier_eV": {"r²SCAN": 1.25, "HSE06": 1.26, "DD-PBE0": 1.26, "HISS": 1.41, "HSE06, relaxed": 1.26}, "barrier's_range_across_methods": {"eV": 0.16, "percent_of_their_mean": 12}, "zero-point_change_eV": -0.04, "rates": {"100 °C": {"prefactor_THz": 320.0, "log10_of_the_rate_per_second": {"r²SCAN": -2.3, "HSE06": -2.5, "DD-PBE0": -2.6, "HISS": -4.5, "HSE06, relaxed": -2.5}, "range_in_decades": 2.2, "H's_rate_over_D's": 1.3}, "250 °C": {"prefactor_THz": 330.0, "log10_of_the_rate_per_second": {"r²SCAN": 2.5, "HSE06": 2.4, "DD-PBE0": 2.3, "HISS": 1.0, "HSE06, relaxed": 2.4}, "range_in_decades": 1.5, "H's_rate_over_D's": 1.3}, "400 °C": {"prefactor_THz": 340.0, "log10_of_the_rate_per_second": {"r²SCAN": 5.2, "HSE06": 5.1, "DD-PBE0": 5.1, "HISS": 4.0, "HSE06, relaxed": 5.1}, "range_in_decades": 1.2, "H's_rate_over_D's": 1.3}}, "notes": ["At the end, relaxing in HSE06 led to another structure, with a move of 0.7 Å, so that has no value."]}]}], "note_on_the_runs": "A run of rough relaxations has up to four, with the time of all and the steps of the longest.", "run_times": ["rough r²SCAN relaxations of a search, in our DFT code, 11 runs (151 atoms): 191 to 1,437 s each on 4 vCPUs (AMD EPYC, Intel Xeon).", "rough r²SCAN bands, with their saddles and descents, in our DFT code, 37 runs (151 atoms): 300 to 7,327 s each on 4 vCPUs (AMD EPYC, Intel Xeon).", "r²SCAN saddle search and single point, in our DFT code, 6 runs (151 atoms): 226 to 995 s each on 8 vCPUs (AMD EPYC, Intel Xeon).", "single points in HSE06, DD-PBE0, HISS, with the search for lower states, in our DFT code, 10 runs (151 atoms): 588 to 1,960 s each on 16 vCPUs (AMD EPYC, Intel Xeon).", "HSE06 saddle search and single point, in our DFT code, 5 runs (151 atoms): 583 to 801 s each on 16 vCPUs (AMD EPYC, Intel Xeon).", "r²SCAN relaxation and single point, in our DFT code, 5 runs (151 atoms): 195 to 543 s each on 8 vCPUs (AMD EPYC, Intel Xeon).", "HSE06 relaxation and single point, in our DFT code, 5 runs (151 atoms): 381 to 1,334 s each on 16 vCPUs (AMD EPYC, Intel Xeon).", "the whole cell's rough r²SCAN force constants, by finite differences, in our DFT code, 7 runs (151 atoms): 156 to 184 s each on one H100.", "single points in r²SCAN, HSE06, DD-PBE0, HISS, with the search for lower states, in our DFT code, 2 runs (151 atoms): 48 to 56 s each on one H100."]}